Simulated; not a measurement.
{"material": "amorphous SiO₂/largely crystalline HfO₂ with an oxide layer of 50% Ce and 50% Cs, at 3.6×10¹⁴ cations/cm²", "family": "thinner and thicker dipole layers between amorphous silica and largely crystalline hafnia", "design": {"dopant": "Ce", "codopant": "Cs", "share": 50, "cations": 4}, "added_cations_1e14_per_cm2": {"Ce": 1.81, "Cs": 1.81}, "method": "Learned potentials made this structure. NEP89 quenched the two films, and PET-MAD relaxed them, and then, with every mass set to 25 u, melted the middle of the stack at 5000 K, held it at 3200 K for 4.5 ps, cooled it to 1400 K in 9 ps and then to 100 K, and relaxed it. r²SCAN at 500 eV (PAW, Γ point, dipole correction) then relaxed it for up to 12 steps, towards 0.12 eV/Å. Atoms tagged 0 stayed where the potentials put them, and those tagged 2 moved as one body. The undoped stacks' and crystalline oxides' values were calculated beforehand in the DFT code, with the same PAW files. A threshold shift is the vacuum step of a blank, which is the same stack with a layer of HfO₂, less this stack's. The blank's layer has as many cations as this one. What HSE06 adds to the blank is taken from a blank with eight. No cell was tested for whether bonds still join the silica to the hafnia.", "check_against_measurements": "At this dose the method failed its check. With La, Al and Y, mean shifts from the blank were 0.165 V off, where predicting no shift gives 0.166, though the three came out in the measured order. From the stack with no layer, which wasn't the check's zero, they were 0.05 V off. The measured values were interpolated or scaled from other doses, and the other elements and quantities are unchecked at this one. No measured shift was compared for Ce. No measured shift was compared for Cs.", "limits": "There is no silicon channel, gate metal or fixed charge, and the layer was put at the interface by hand. The potentials have no explicit long-range electrostatics. PET-MAD's energies favour large dipoles more than r²SCAN's do, so it probably exaggerates differences between layers. The slab's free faces can set its gap. The melt's height is fixed by an assumed volume for each oxide, which the added thickness mostly repeats.", "note": "This is one small glass. Its step scatters from glass to glass by 0.6 to 1.2 V, depending on the layer, so only the mean of many is a prediction. A state's shares are as the DFT code divides it among the atoms, and another division would give other shares.", "zero_of_the_shifts": "The blank only adds HfO₂ to HfO₂, which should shift nothing, yet its vacuum step lies 0.21 ± 0.05 V from that of the stack with no layer, for an unknown cause. So the zero of these shifts is unsure by about that much, and those from the blank were mostly more negative than the measured ones.", "threshold_shift_of_all_cells_V": {"mean": -0.886, "standard_error": 0.075, "cells": 119, "mean_from_the_stack_with_no_layer": -0.658}, "r2SCAN": {"vacuum_step_hafnia_less_silica_eV": -0.178, "slab_gap_eV": 1.58, "highest_filled_state_shares": {"O": 0.93, "Si": 0.0, "Hf": 0.06, "Ce": 0.01, "Cs": 0.0}, "lowest_empty_state_shares": {"O": 0.04, "Si": 0.0, "Hf": 0.01, "Ce": 0.95, "Cs": 0.0}, "threshold_shift_V": -1.285, "largest_force_left_eV_per_angstrom": 0.081, "dopants": {"Ce": {"effective_coordination_number": 4.12, "oxygen_bond_angstrom": 2.188, "share_of_its_oxygens_on_Si": 0.1, "share_of_its_oxygens_on_Hf": 0.9}, "Cs": {"effective_coordination_number": 7.92, "oxygen_bond_angstrom": 3.23, "share_of_its_oxygens_on_Si": 0.41, "share_of_its_oxygens_on_Hf": 0.65}}, "Si_O_Si_bridges": 47, "oxygens_on_one_Si": 2, "O_O_bonds": 0}, "structure_from_the_learned_potentials": {"cell_angstrom": [10.5, 10.5, 28.0], "elements": "O Si O Si O O Si Si O Si O Si O O O O Si O O O O Si Si O O O Si O O O O O Si O O O O Si O O O O Si O O Si Si Si O O O Si O O Si O O O O O O Si Si O O O O O Si Si Si Si O O O O O Hf O Hf O Hf O O O O Hf O O O Hf O O O Hf Hf O O O O O Hf O O O Hf O O O O O Hf Hf Hf Hf Hf Hf O O Hf O O O O Hf Hf O Hf O O Hf O Hf O O O O Hf Hf Hf O O O O O O Ce Cs Ce O O Cs O", "tags": "110001111000001110101000011001101010100010010100000011001001111111111100121211121111221212211211111221221222122112122122212212122222111122121211111111111", "positions_angstrom": [[2.468, 0.232, 13.311], [6.984, 2.171, 11.023], [5.775, 4.204, 5.378], [0.482, 7.724, 6.021], [7.397, 4.171, 7.388], [2.843, 3.773, 9.794], [5.541, 10.33, 10.652], [4.398, 7.928, 11.622], [6.999, 3.434, 12.017], [7.151, 4.893, 5.941], [1.87, 5.605, 8.257], [2.647, 4.184, 8.267], [4.549, 8.046, 6.279], [10.038, 4.964, 7.253], [6.986, 2.58, 9.475], [7.077, 5.251, 10.203], [6.42, 6.584, 9.598], [0.224, 9.252, 5.477], [7.656, 7.633, 9.485], [6.677, 8.81, 7.392], [5.658, 1.294, 11.327], [1.114, 0.074, 5.929], [10.056, 5.0, 5.621], [2.691, 8.866, 8.182], [0.391, 0.531, 7.298], [1.275, 4.794, 11.716], [2.619, 3.89, 11.385], [0.072, 7.45, 7.597], [1.223, 1.496, 5.148], [10.234, 5.765, 9.782], [0.274, 1.04, 12.081], [8.544, 4.627, 5.117], [2.956, 9.454, 9.691], [0.797, 4.043, 5.141], [2.507, 2.367, 11.847], [3.434, 2.932, 5.432], [6.913, 10.082, 9.828], [5.918, 7.465, 6.91], [4.088, 4.281, 7.531], [10.306, 6.548, 5.139], [4.216, 7.07, 12.983], [8.363, 1.619, 7.483], [0.286, 5.98, 8.277], [9.899, 3.274, 10.799], [2.669, 10.062, 5.983], [7.419, 4.971, 11.763], [9.507, 0.617, 8.105], [7.537, 9.067, 8.738], [5.611, 6.534, 8.202], [2.092, 7.518, 5.969], [8.942, 9.605, 8.21], [4.738, 3.371, 6.335], [8.269, 1.323, 11.502], [9.973, 1.078, 9.556], [7.131, 2.637, 7.872], [1.788, 3.089, 7.395], [9.001, 5.325, 12.039], [5.706, 2.26, 7.105], [6.842, 6.506, 5.973], [10.489, 6.75, 16.906], [4.407, 10.177, 9.527], [9.766, 1.672, 11.013], [4.781, 5.507, 13.055], [5.322, 7.055, 10.653], [3.943, 4.592, 12.019], [3.05, 8.223, 10.774], [5.213, 9.319, 11.883], [2.076, 0.052, 10.517], [1.9, 0.861, 11.964], [10.267, 4.812, 11.098], [1.808, 2.898, 5.757], [3.081, 8.616, 6.617], [9.009, 5.522, 19.166], [1.989, 9.0, 22.879], [8.607, 9.212, 16.695], [5.489, 8.998, 22.875], [5.223, 5.169, 19.294], [0.424, 6.067, 18.671], [0.679, 4.17, 17.664], [3.74, 2.6, 22.441], [5.504, 10.285, 19.099], [3.812, 0.714, 18.329], [2.026, 0.291, 19.162], [7.234, 3.705, 18.071], [3.742, 4.07, 21.05], [7.241, 4.068, 21.059], [7.072, 5.679, 18.545], [1.998, 6.557, 22.823], [1.178, 9.303, 15.325], [0.238, 4.072, 21.062], [7.238, 2.596, 22.446], [2.029, 3.036, 19.88], [8.384, 10.476, 18.942], [8.988, 6.556, 22.83], [3.599, 3.759, 18.848], [0.889, 2.019, 18.719], [9.306, 2.221, 18.322], [7.272, 5.854, 16.577], [2.275, 5.426, 19.33], [1.992, 3.748, 22.871], [7.243, 1.343, 20.86], [3.71, 6.834, 18.662], [3.747, 6.598, 20.865], [0.231, 1.346, 20.864], [0.014, 4.344, 15.133], [5.492, 5.187, 21.347], [0.236, 9.318, 21.065], [7.242, 6.596, 20.868], [2.137, 6.178, 15.202], [3.738, 9.318, 21.058], [8.987, 3.747, 22.879], [1.69, 7.733, 16.328], [1.878, 4.304, 15.878], [3.74, 7.849, 22.452], [2.078, 0.66, 15.326], [0.239, 7.851, 22.459], [8.989, 5.188, 21.355], [0.624, 0.996, 16.806], [5.49, 1.304, 22.811], [7.239, 7.848, 22.455], [3.738, 1.343, 20.859], [6.894, 0.788, 17.073], [7.241, 9.315, 21.061], [5.49, 6.554, 22.825], [9.151, 0.596, 16.938], [0.237, 2.6, 22.449], [1.819, 7.652, 18.458], [5.49, 10.432, 21.342], [0.241, 6.599, 20.873], [8.987, 8.999, 22.883], [1.987, 10.435, 21.348], [5.486, 3.746, 22.872], [6.855, 9.29, 17.647], [3.694, 7.863, 16.873], [6.412, 5.762, 12.748], [2.309, 2.647, 14.921], [1.987, 1.308, 22.816], [8.987, 10.435, 21.349], [7.095, 1.807, 18.785], [1.992, 5.188, 21.349], [2.736, 2.429, 17.582], [8.985, 1.305, 22.822], [3.632, 5.212, 17.301], [5.891, 7.443, 18.274], [3.645, 0.199, 16.429], [4.741, 5.0, 14.555], [5.295, 6.805, 15.831], [9.168, 7.752, 14.252], [9.072, 3.94, 16.514], [5.068, 2.34, 18.744], [6.161, 8.636, 15.827], [5.603, 1.736, 14.521], [8.704, 2.09, 15.651]]}, "structure_after_r2SCAN": {"cell_angstrom": [10.5, 10.5, 28.0], "elements": "O Si O Si O O Si Si O Si O Si O O O O Si O O O O Si Si O O O Si O O O O O Si O O O O Si O O O O Si O O Si Si Si O O O Si O O Si O O O O O O Si Si O O O O O Si Si Si Si O O O O O Hf O Hf O Hf O O O O Hf O O O Hf O O O Hf Hf O O O O O Hf O O O Hf O O O O O Hf Hf Hf Hf Hf Hf O O Hf O O O O Hf Hf O Hf O O Hf O Hf O O O O Hf Hf Hf O O O O O O Ce Cs Ce O O Cs O", "tags": "110001111000001110101000011001101010100010010100000011001001111111111100121211121111221212211211111221221222122112122122212212122222111122121211111111111", "positions_angstrom": [[2.252, 0.212, 13.38], [6.964, 2.16, 11.022], [5.775, 4.204, 5.378], [0.482, 7.724, 6.021], [7.397, 4.171, 7.388], [2.797, 3.701, 9.771], [5.509, 10.331, 10.647], [4.368, 7.921, 11.602], [6.982, 3.42, 12.01], [7.151, 4.893, 5.941], [1.87, 5.605, 8.257], [2.647, 4.184, 8.267], [4.549, 8.046, 6.279], [10.038, 4.964, 7.253], [6.955, 2.569, 9.467], [7.06, 5.242, 10.191], [6.416, 6.584, 9.601], [0.224, 9.252, 5.477], [7.653, 7.632, 9.482], [6.677, 8.81, 7.392], [5.644, 1.284, 11.332], [1.114, 0.074, 5.929], [10.056, 5.0, 5.621], [2.691, 8.866, 8.182], [0.391, 0.531, 7.298], [1.23, 4.667, 11.696], [2.615, 3.834, 11.367], [0.072, 7.45, 7.597], [1.223, 1.496, 5.148], [10.248, 5.809, 9.788], [0.27, 1.25, 12.052], [8.544, 4.627, 5.117], [2.911, 9.468, 9.702], [0.797, 4.043, 5.141], [2.639, 2.316, 11.876], [3.434, 2.932, 5.432], [6.873, 10.071, 9.812], [5.918, 7.465, 6.91], [4.088, 4.281, 7.531], [10.306, 6.548, 5.139], [4.18, 7.056, 12.96], [8.363, 1.619, 7.483], [0.286, 5.98, 8.277], [9.77, 3.326, 10.631], [2.669, 10.062, 5.983], [7.4, 4.95, 11.753], [9.507, 0.617, 8.105], [7.537, 9.067, 8.738], [5.611, 6.534, 8.202], [2.092, 7.518, 5.969], [8.942, 9.605, 8.21], [4.738, 3.371, 6.335], [8.261, 1.312, 11.457], [9.993, 1.058, 9.549], [7.131, 2.637, 7.872], [1.788, 3.089, 7.395], [8.974, 5.323, 12.017], [5.706, 2.26, 7.105], [6.842, 6.506, 5.973], [9.825, 6.693, 16.741], [4.354, 10.208, 9.543], [9.732, 1.739, 10.957], [4.743, 5.479, 13.01], [5.313, 7.059, 10.646], [3.933, 4.617, 11.908], [3.027, 8.211, 10.751], [5.185, 9.308, 11.87], [2.021, 0.035, 10.558], [1.859, 0.882, 11.998], [10.229, 4.808, 11.073], [1.808, 2.898, 5.757], [3.081, 8.616, 6.617], [8.288, 5.517, 19.053], [1.24, 8.974, 22.772], [7.941, 9.214, 16.658], [4.74, 8.972, 22.768], [4.472, 5.166, 19.17], [-0.298, 6.047, 18.543], [-0.066, 4.143, 17.541], [2.991, 2.575, 22.335], [4.781, 10.252, 19.032], [3.093, 0.708, 18.34], [1.27, 0.251, 19.08], [6.508, 3.722, 17.942], [2.993, 4.044, 20.944], [6.493, 4.043, 20.953], [6.353, 5.672, 18.471], [1.249, 6.531, 22.717], [0.576, 9.317, 15.204], [-0.51, 4.047, 20.956], [6.49, 2.57, 22.339], [1.286, 3.015, 19.783], [7.671, 10.453, 18.894], [8.24, 6.53, 22.724], [2.86, 3.739, 18.744], [0.151, 1.986, 18.646], [8.556, 2.205, 18.212], [6.633, 5.919, 16.522], [1.534, 5.394, 19.223], [1.244, 3.723, 22.764], [6.495, 1.318, 20.753], [2.984, 6.793, 18.554], [2.999, 6.572, 20.758], [-0.517, 1.321, 20.758], [-0.717, 4.333, 14.998], [4.743, 5.162, 21.241], [-0.512, 9.293, 20.959], [6.494, 6.571, 20.762], [1.518, 6.154, 15.033], [2.989, 9.292, 20.952], [8.239, 3.722, 22.772], [1.025, 7.698, 16.178], [1.134, 4.314, 15.763], [2.992, 7.824, 22.345], [1.481, 0.667, 15.325], [-0.51, 7.826, 22.352], [8.241, 5.162, 21.248], [-0.081, 1.0, 16.702], [4.742, 1.278, 22.704], [6.491, 7.823, 22.349], [2.99, 1.318, 20.753], [6.203, 0.788, 17.03], [6.493, 9.29, 20.954], [4.742, 6.528, 22.718], [8.446, 0.61, 16.832], [-0.511, 2.574, 22.342], [1.108, 7.613, 18.315], [4.742, 10.406, 21.235], [-0.507, 6.573, 20.767], [8.239, 8.974, 22.776], [1.239, 10.41, 21.241], [4.738, 3.72, 22.765], [6.198, 9.306, 17.661], [3.006, 7.822, 16.764], [6.373, 5.73, 12.729], [1.661, 2.66, 14.848], [1.239, 1.282, 22.709], [8.239, 10.41, 21.242], [6.393, 1.84, 18.709], [1.244, 5.163, 21.242], [2.016, 2.366, 17.523], [8.237, 1.28, 22.716], [2.854, 5.164, 17.184], [5.175, 7.442, 18.182], [2.992, 0.165, 16.444], [4.583, 4.971, 14.488], [4.681, 6.886, 15.753], [8.408, 7.768, 14.255], [8.335, 3.95, 16.394], [4.364, 2.339, 18.699], [5.523, 8.698, 15.789], [4.966, 1.806, 14.522], [7.981, 2.083, 15.522]]}, "run_times": ["melt and quench of 2 cells with the learned potential PET-MAD, 64 runs (153 atoms): 3,071 to 5,132 s each on 4 vCPUs (AMD EPYC, Intel Xeon).", "r²SCAN relaxation, 125 runs (153 atoms): 310 to 4,930 s each on 16 vCPUs (AMD EPYC, Intel Xeon).", "HSE06 single point, 4 runs (153 atoms): 398 to 984 s each on 16 vCPUs (AMD EPYC, Intel Xeon).", "r²SCAN relaxation, with no result as it passed its time limit: 21,604 s on 16 vCPUs (AMD EPYC)."]}